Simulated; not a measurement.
{"formula": "TiCl2", "space_group": "P-3m1", "property": "relaxed structure and ground state", "method": {"name": "optB86b-vdW", "program": "VASP 6.6.1", "in_general": "The crystal is relaxed with density functional theory in VASP, a plane-wave PAW code, using optB86b-vdW, a nonlocal van der Waals functional, with spin. DFT starts from a learned potential's guess (PET-MAD or PET-OMat) where that lies near the starting structure, and from the starting structure too where the guess goes far. A few collinear magnetic orders are tried wherever a moment survives, and the relaxation keeps the starting symmetry unless such an order lowers it. All this is at 0 K, for perfectly ordered crystals, without zero-point energy, spin–orbit coupling or a Hubbard U. VASP gives the energies, forces and stresses, and our own optimiser moves the atoms and the cell, with the stress corrected for the finite cutoff.", "caveats": ["The ground state's runs didn't search the filling of the open d or f shell, so a state of lower energy, perhaps with a gap, may have been missed."]}, "caution": "Some of these results are doubtful; see the notes after them.", "structure": {"cell": {"a": 3.31, "c": 6.203}, "sites": [["Ti", "1a", 0, 0, 0], ["Cl", "2d", "1/3", "2/3", 0.2532]], "relaxed_in": "optB86b-vdW", "starting_structure": "a calculated one from the Materials Project", "before_relaxation": {"space_group": "P-3m1", "cell": {"a": 3.527, "c": 6.824}, "sites": [["Ti", "1a", 0, 0, 0], ["Cl", "2d", "1/3", "2/3", 0.2195]]}}, "values": {"volume_Å3_per_atom": 19.62, "density_g_per_cm3": 3.35, "formation_energy_eV_per_atom": -1.663, "band_gap_eV": 0.0, "magnetic_order": "antiferromagnetic", "net_spin_moment_μB_per_formula_unit": 0.0, "largest_atomic_spin_moment_μB": 0.77}, "measured": ["Measured at an unlisted temperature: a = 3.561 Å and c = 5.875 Å (Wyckoff, Crystal Structures, volume 1, 1963; COD 9009121). The relaxed volume is 8.8% smaller. Only the cell is compared, since that entry's coordinates are uncertain."], "notes_on_the_results": {"notes": ["Relaxed TiCl₂: space group P-3m1, 3 atoms in the primitive cell, 19.62 Å³ per atom, 3.35 g/cm³", "Neighbours: Ti has 6 Cl at 2.47 Å and 6 Ti at 3.31 Å [TiCl₆ octahedron, angles 84 to 96°]. Cl has 3 Ti at 2.47 Å.", "The strongest bonds, judged by their lengths, form layers, and the shortest contact between those is Cl–Cl at 3.61 Å.", "DFT ends in this structure both from the starting structure and from a learned potential's guess.", "Formation energy: −1.663 eV per atom, from ω-Ti (space group P6/mmm; optB86b-vdW puts this form 11 meV per atom lower than hcp Ti) and Cl₂ molecules.", "Magnetism: antiferromagnetic, with no net moment. Spins are opposed in 2/3 of the Ti–Ti pairs at 3.31 Å. The moments within atomic spheres, whose radii are about 0.4 of each atom's shortest bond and so grow with it, are Ti ±0.77 μB.", "This is the lowest state found from 16 collinear starts. On one structure close to the final one, rougher runs with fewer k-points give the states these energies in meV per Ti, by the share of Ti–Ti pairs that are opposed: this order (2/3 at 3.31 Å, 1/3 at 5.73 Å and all at 6.20 Å), −21; 2/3 at 3.31 Å, 2/3 at 5.73 Å and all at 6.20 Å, −9.5; 2/3 at 3.31 Å, 2/3 at 5.73 Å and none at 6.20 Å (0.6 μB on Ti), −9.2; none at 3.31 Å, none at 5.73 Å and all at 6.20 Å (0.2 μB on Ti), −3.8; parallel (0.5 μB on Ti), 0. With each relaxed and with the full k-points, this state lies 9.8 meV per Ti below the state without moments.", "By our own fit to the orders' energies, the couplings compete. So a non-collinear order, which this search leaves out, is likely to be lower on the undistorted crystal, although this order's distortion can make up for that.", "This order strains the crystal by up to 0.9% and shifts atoms by up to 0.03 Å, which is averaged out in the structure above.", "Band gap (optB86b-vdW): none, so it is a metal. The density of states at the Fermi level, averaged over about 0.1 eV, is 0.77 per eV per atom."]}, "run_times": {"this_calculation": ["VASP, optB86b-vdW single point, 21 runs (light settings): from 11 s (3 atoms, 243 k-points) to 8.1 min (3 atoms, 243 k-points, spin-polarised) on 16 vCPUs, summing to 25 min.", "The learned potential PET-OMat, finite-difference Hessian to precondition DFT's relaxation, 14 runs: from 5 s (3 atoms) to 11 s (6 atoms) on 4 vCPUs, summing to 1.8 min.", "VASP, optB86b-vdW relaxation, 15 runs: from 43 s (3 atoms, 196 k-points, 3 steps) to 50 min (12 atoms, 768 k-points, spin-polarised, 3 steps) on 16 vCPUs, summing to 2.8 h.", "VASP, optB86b-vdW single point with band energies (12 atoms, 768 k-points, bands at 168 k-points, spin-polarised): 26 min on 16 vCPUs (AMD EPYC).", "Together these used 59 vCPU-hours."]}}